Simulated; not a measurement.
{"formula": "Sr2MgTeO6", "space_group": "C2/m", "property": "point defect", "of": {"defect": "N on O's site", "site": ["O", "8j", 0.024, 0.2584, 0.2842]}, "method": {"name": "DD-RSH-CAM supercell at one k-point, with the atoms held where r²SCAN left them after a search in PBEsol, and corrected for its size", "program": "VASP 6.6.1, with our DFT code for the band gap and the permittivities, and pydefect 0.10.1 for the correction", "known_error": "Four deep acceptors' levels were 0.4 to 1.2 eV deeper than measured."}, "notes": ["Charges from +1 to −1 were calculated, in a supercell of 60 atoms whose images lie 9.7 Å apart. There, at one mean-value k-point, away from Γ, VASP relaxed eleven defect structures with PBEsol, and then, with r²SCAN, the best at each charge that the defect held. A relaxation stops, often at its first step in the second functional, once it is predicted to gain under 4 meV more in the first or 8 meV in the second, and that gain is counted. One that runs out of steps may have up to 50 meV left. The size correction (after Kumagai and Oba) uses a static permittivity of 12.9 to 15.8 by axis. Of two sites it is on the one that is lowest at a charge of −1, by 0.02 eV in PBEsol. Its other charges were started only there, and on another site its levels may differ.", "VASP then ran DD-RSH-CAM on three of the defect's structures and on the perfect cell, with the atoms held. Those are the states that were stable in r²SCAN or might become so, and the hybrid hasn't tested any other charge. The valence-band top is the perfect cell's highest level, moved by r²SCAN's step from its k-point to the true top, and the gap of 6.4 eV is DD-RSH-CAM's by our DFT code. These values leave out spin–orbit coupling, which hardly changes the ground state's gap. DD-RSH-CAM's share of exact exchange falls from 100% at short range to 29% at long range, which is the inverse of the crystal's electronic permittivity, and is half way between at 0.3 Å.", "Each charge's spin was chosen at a k-point that splits degenerate levels, and in PBEsol unless another came close there, so a higher one may be the true one. Only the nearest neighbours are listed, so longer bonds may be left out.", "In our tests on nine oxides of Zn, Cd or main-group metals, DD-RSH-CAM's gap was always wider than the measured one, by 0.7 eV on average. So this gap may be too wide, and levels may lie nearer one edge or both than is given.", "The remaining notes are on the crystal's structure and ground state.", "The gap in r²SCAN is typically 20 to 30% too narrow, by our tests."], "values": {"host_band_gap_eV": 6.39, "stable_charges": [1, 0, -1], "transition_levels": [{"charges": "+1/0", "above_valence_band_eV": 2.58, "below_conduction_band_eV": 3.81}, {"charges": "0/-1", "above_valence_band_eV": 3.63, "below_conduction_band_eV": 2.75}]}, "structure": {"cell": {"a": 9.694, "b": 5.596, "c": 5.63, "beta": 125.43}, "sites": [["Sr", "4i", 0.2499, 0, 0.7481], ["Mg", "2a", 0, 0, 0], ["Te", "2d", 0, 0.5, 0.5], ["O", "4i", 0.2594, 0, 0.2133], ["O", "8j", 0.024, 0.2584, 0.2842]], "relaxed_in": "r²SCAN", "starting_structure": "a calculated one from the Materials Project"}, "ground_state": {"method": "r²SCAN", "program": "our DFT code", "energy_above_hull_meV_per_atom": 0, "magnetic_order": "none"}, "notes_on_the_results": {"notes": ["As the Fermi level rises through the gap, the defect's charge goes from +1 to 0, then −1. (+1/0) lies 2.58 eV above the valence-band top and 3.81 eV below the conduction-band bottom. (0/−1) lies 3.63 eV above the valence-band top and 2.75 eV below the conduction-band bottom.", "Counting from the valence-band top, the study from r²SCAN's energies, in HSE06's gap of 4.6 eV, has (+1/0) at 1.38 eV; (0/−1) at 2.37 eV. That puts (+1/0) 3.20 eV and (0/−1) 2.22 eV below HSE06's conduction-band bottom.", "At a charge of −1, it has 1 Te at 1.89 Å, 1 Mg at 2.04 Å and 2 Sr at 2.64 Å, where O had 1 Te at 1.92 Å, 1 Mg at 2.07 Å and 2 Sr at 2.67 Å. At a charge of 0, with one unpaired electron and 78% of the atoms' spin on one N, it has 1 Te at 1.98 Å, 1 Mg at 2.10 Å and 3 Sr at 2.74 to 2.91 Å, where O had 1 Te at 1.92 Å, 1 Mg at 2.07 Å and 3 Sr at 2.66 to 2.93 Å. At a charge of +1, with two unpaired electrons and 79% of the atoms' spin on one N, it has 1 Te at 2.05 Å, 1 Mg at 2.14 Å and 4 Sr at 2.85 to 2.98 Å, where O had 1 Te at 1.92 Å, 1 Mg at 2.07 Å and 4 Sr at 2.66 to 2.95 Å."]}, "run_times": {"this_property": ["Our DFT code, r²SCAN DFPT permittivity and Born charges with their ground state (10 atoms, 4×4×4 k-mesh, further k-points of its own for the field's response): 15 s on 4 vCPUs (AMD EPYC).", "Our DFT code, RPA@r²SCAN dielectric matrix at one q-point with its ground state (10 atoms, 4 k-points, 1,117 empty bands, 150 eV screening cutoff): 18 s on 16 vCPUs (Intel Xeon).", "Our DFT code, DD-RSH-CAM single point (10 atoms, 48 k-points): 16 s on 16 vCPUs (AMD EPYC).", "Our DFT code, DD-RSH-CAM's screened stand-in single point with band energies (10 atoms, 48 k-points, bands at 2 k-points): 37 s on 16 vCPUs (AMD EPYC).", "Our DFT code, r²SCAN single point (10 atoms, 4×4×4 k-mesh): 4 s on 4 vCPUs (Intel Xeon 6975P-C).", "Our DFT code, HSE06 single point with band energies (10 atoms, 48 k-points, bands at 2 k-points): 35 s on 16 vCPUs (AMD EPYC).", "Our DFT code, r²SCAN single point with band energies (10 atoms, 162 k-points, bands at 4 k-points): 7 s on 4 vCPUs (AMD EPYC).", "Our DFT code, r²SCAN DFPT Γ-point phonons, permittivity and Born charges with their ground state (10 atoms, 4×4×4 k-mesh, further k-points of its own for the field's response): 88 s on 4 vCPUs (Intel Xeon Platinum 8488C).", "pydefect, finite-size charge corrections, 13 runs: 2 to 4 s each on 4 vCPUs, summing to 32 s.", "Its runs, timed or not, include those on the perfect crystal, and the semilocal search for the defect's structures."]}}